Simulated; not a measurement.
{"formula": "FePt2Cu", "space_group": "P4/mmm", "property": "magnetocrystalline anisotropy and orbital moments", "method": {"name": "r²SCAN with spin–orbit coupling, in the projected form, by second variation, summed by tetrahedra", "program": "dft", "known_error": "On 20 ferromagnetic metals in our tests, given their measured structures and orders, it had the measured easy direction for 16 and the anisotropy constant within a factor of two for 10, but another order can reverse its sign. r²SCAN has no unique form for spins that can tilt. On 60 random magnets with small cells, in the DFT code but with smearing, older PAW data and coarser k-meshes, the spin–orbit part in its multicollinear form, which we trust less, differed from the projected form's by a median of 21%, and had the other sign for 6. In the projected form, second variation came within 10% of self-consistent runs for 56 of the 58 of those that had both."}, "notes": ["With so heavy an element, second variation can be a third off a self-consistent result.", "The anisotropy is for 0 K, and includes the dipolar energy. We haven't tested the orbital moments against measurements.", "The remaining notes are on the crystal's structure and ground state.", "r²SCAN puts the magnetic metals Cr, Fe and Co too low in energy beside many of their compounds, so one that has been made can seem unstable, most of all where that element is among its competing phases.", "r²SCAN can give a metal moments that are too large, or that the real one lacks, and can choose the wrong order."], "caution": "The crystal's structure or ground state is in some doubt; see the notes after the results.", "values": {"anisotropy_constant_MJ_per_m3": -3.96, "anisotropy_energy_meV_per_magnetic_atom": -1.4, "easy_plane_at_right_angles_to": "c", "direction_is_clear_of_the_k_point_error": true, "orbital_moments_μB": {"spins along c": {"Fe": 0.05}, "spins along a": {"Fe": 0.064}}}, "structure": {"cell": {"a": 3.936, "c": 3.533}, "sites": [["Fe", "1a", 0, 0, 0], ["Pt", "2e", 0, 0.5, 0.5], ["Cu", "1c", 0.5, 0.5, 0]], "relaxed_in": "r²SCAN", "starting_structure": "a calculated one from the Materials Project"}, "ground_state": {"method": "r²SCAN", "program": "dft", "energy_above_hull_meV_per_atom": 21, "magnetic_order": "antiferromagnetic"}, "notes_on_the_results": {"notes": ["In the calculated order, spins are parallel out to 3.53 Å, and opposed in all of the Fe–Fe pairs at 3.94 Å and in all at 5.29 Å. The real crystal's pattern can be another.", "Spin–orbit coupling is added to the collinear state by second variation. In r²SCAN the spin moments within atomic spheres are Fe ±3.50 μB.", "The spins lie in the plane at right angles to c. Along c they cost 1.35 meV per magnetic atom more, so K = −3.96 MJ/m³, to within about 0.14 from the k-points and how they are summed.", "In meV per magnetic atom, the energy along a less that along c is made of −1.37 from spin–orbit coupling in second variation with smearing, −0.03 from removing the smearing and +0.05 from the dipolar fields between the atoms (without a sample's shape). Half the change in each element's spin–orbit energy is Fe −0.34, Pt −0.78, Cu −0.09. That splits what two elements cause together equally between them, and would add up to the first part if second order were exact.", "Orbital moments are means over a site's atoms, projected on orthogonalised (Löwdin) atomic orbitals, in second variation, and positive where parallel to the atom's spin.", "The dipolar part is summed over the spin density of the run without spin–orbit coupling. It leaves out each atom's field on itself, taking an atom to be all the points that lie nearest to it.", "In its projected form, r²SCAN sees the spin density only along the direction that is being tested, so a tilt of the spins away from that direction has no exchange field.", "The finest k-mesh has 3,456 points. The directions' energies are summed on it by tetrahedra, which have no smearing but converge more slowly with the k-mesh. The density, the spin and orbital moments and the elements' shares have a Gaussian smearing of 0.1 eV. The PAW data and the cutoff, of 627 eV, are the defaults of the DFT code.", "The remaining notes are on the crystal's structure and ground state.", "The crystal lies 21 meV per atom above another structure of this formula, one from OQMD in space group I4/mmm."]}, "run_times": {"this_property": ["r²SCAN single point (8 atoms, 432 k-points, spin-polarised): 26 s on 4 vCPUs (Intel Xeon).", "NumPy and SciPy, dipolar sum over the spin density: 5 s on 4 vCPUs (Intel Xeon).", "r²SCAN single point with force-theorem magnetic anisotropy, continued from the converged state (8 atoms, 432 k-points, 3,456-point k-mesh for the non-self-consistent bands, spin-polarised): 4.0 min on 4 vCPUs (Intel Xeon).", "Together these used 18 vCPU-minutes."]}}